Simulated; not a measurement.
{"formula": "GaUCl5", "space_group": "C2/c", "property": "Bader charges", "method": {"name": "r²SCAN+U (U = 1 eV on uranium), with Bader's analysis of the density", "program": "our DFT code", "known_error": "In our tests on over 100 crystals, our DFT code's and VASP's mean charges of an element differed by 0.01 e in the median, and by about 0.3 e at most, in perchlorates, where our DFT code's match a calculation with all the electrons."}, "notes": ["Sites are numbered by element in the order of the structure's list, and are given only where an element's atoms differ by 0.05 e or more.", "A Bader charge is not an oxidation state: in a salt it's usually smaller, and in an alloy it also counts how the atoms share the space.", "Our own script averages the atoms' charges, and gives any maximum of the density on a bond between two like atoms of a non-metal or metalloid to those atoms.", "The values leave out spin–orbit coupling.", "The remaining notes are on the crystal's structure and ground state.", "The ground state's moments on uranium are the spins alone, without the orbital moments that spin–orbit coupling brings. The real moments on uranium, and their order, may be quite different, or they may vanish.", "In our tests on UO₂, CeO₂ and CeF₃, the gap in r²SCAN+U was about 1 to 3 eV too narrow (against the measured gaps in Chen and Kaltsoyannis, J. Phys. Chem. C 126, 11426, 2022; Lukens et al., Chemical Science, 2023; and Itoh et al., Journal of Luminescence, 2009).", "r²SCAN+U can choose the wrong magnetic order, or give one to a crystal that really has none."], "caution": "The crystal's structure or ground state is in some doubt; see the notes after the results.", "values": {"mean_charges_e": {"Ga": 0.81, "U": 2.43, "Cl": -0.65}, "charges_of_unlike_sites_e": {"Cl1": -0.69, "Cl2": -0.65, "Cl3": -0.63}, "mean_basin_volumes_Å3": {"Ga": 26.1, "U": 19.2, "Cl": 34.9}}, "structure": {"cell": {"a": 11.837, "b": 8.501, "c": 10.355, "beta": 114.9}, "sites": [["Ga", "4e", 0, 0.4945, 0.25], ["U", "4a", 0, 0, 0], ["Cl", "4e", 0, 0.1061, 0.25], ["Cl", "8f", 0.0731, 0.2833, 0.9704], ["Cl", "8f", 0.2271, 0.089, 0.6378]], "relaxed_in": "r²SCAN+U (U = 1 eV on uranium)", "starting_structure": "a calculated one from the Alexandria database"}, "ground_state": {"method": "r²SCAN+U", "program": "our DFT code", "energy_above_hull_meV_per_atom": 160, "magnetic_order": "ferromagnetic", "kind_of_order_is_decided_in_this_method": false}, "notes_on_the_results": {"notes": ["The basins leave out 7% of the cell, where the density is under 0.001 electrons per bohr³.", "The remaining notes are on the crystal's structure and ground state.", "The magnetic order is undecided, since the lowest states are too close to rank with confidence.", "The gap depends on the order: in r²SCAN+U and on the same k-points, another state, with opposed spins and no net moment, has a gap that is 0.08 eV wider."]}, "run_times": {"this_property": ["Our DFT code, r²SCAN+U single point with Bader charges (14 atoms, 96 k-points, spin-polarised): 61 s on 16 vCPUs (Intel Xeon)."]}}